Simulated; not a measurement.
{"formula": "HfPdZn11", "space_group": "C2/m", "property": "electric field gradients and quadrupole couplings", "method": {"name": "r²SCAN", "program": "our DFT code", "known_error": "In our tests on 74 crystals, 83 quadrupole couplings of various elements lay typically 10% from the measured ones, and within 25% four times in five, though small ones can be far off."}, "notes": ["The gradients are for atoms at rest. Vzz is the tensor's principal value of largest size. A coupling is the size of eQVzz/h, for the isotope's tabulated quadrupole moment Q (Stone, IAEA, INDC(NDS)-0833, 2021). A site's number counts its element's sites in the structure's order.", "Spin–orbit coupling is left out, which can move the gradients at and beside Hf. In our tests it moved some heavy elements' by next to nothing, and Bi's in Bi₂Se₃ by over half.", "The gradient at Pd is what is left of large parts that cancel. In our repeats of gradients over 0.3 × 10²¹ V/m² that passed our other checks, our DFT code's and VASP's sizes differed by over a quarter at 3 of 36 sites of Pd and 12 of 55 of Pt."], "caution": "Some of these results are doubtful; see the notes after them.", "values": {"sites": {"Hf": {"Vzz_1e21_V_per_m2": -4.41, "asymmetry": 0.49, "isotope": "177Hf", "quadrupole_coupling_size_MHz": 359, "highest_NQR_line_MHz": 75.0}, "Pd": {"Vzz_1e21_V_per_m2": -1.66, "asymmetry": 0.25, "isotope": "105Pd", "quadrupole_coupling_size_MHz": 26.5, "highest_NQR_line_MHz": 7.86}, "Zn1": {"Vzz_1e21_V_per_m2": -4.86, "asymmetry": 0.61, "Vzz_axis": "towards a neighbouring Pd", "isotope": "67Zn", "quadrupole_coupling_size_MHz": 14.3, "highest_NQR_line_MHz": 4.05}, "Zn2": {"Vzz_1e21_V_per_m2": 1.52, "asymmetry": 0.94, "Vzz_axis": "at 60° to its shortest bond (to Zn)", "isotope": "67Zn", "quadrupole_coupling_size_MHz": 4.48, "highest_NQR_line_MHz": 1.2}, "Zn3": {"Vzz_1e21_V_per_m2": 3.0, "asymmetry": 0.97, "isotope": "67Zn", "quadrupole_coupling_size_MHz": 8.86, "highest_NQR_line_MHz": 2.35}, "Zn4": {"Vzz_1e21_V_per_m2": 3.68, "asymmetry": 0.56, "Vzz_axis": "at 89° to its shortest bond (to Zn)", "isotope": "67Zn", "quadrupole_coupling_size_MHz": 10.9, "highest_NQR_line_MHz": 3.09}}}, "structure": {"cell": {"a": 5.06, "b": 12.245, "c": 6.626, "beta": 112.21}, "sites": [["Hf", "2a", 0, 0, 0], ["Pd", "2c", 0, 0, 0.5], ["Zn", "2d", 0, 0.5, 0.5], ["Zn", "4e", 0.25, 0.25, 0], ["Zn", "8j", 0.1007, 0.3942, 0.2095], ["Zn", "8j", 0.1687, 0.1748, 0.3502]], "relaxed_in": "r²SCAN", "starting_structure": "a calculated one from the Alexandria database"}, "ground_state": {"method": "r²SCAN", "program": "our DFT code", "energy_above_hull_meV_per_atom": 31, "magnetic_order": "none"}, "notes_on_the_results": {"notes": ["At Zn2, a coarser mesh of k-points changes the gradient by 6%.", "At Hf and Pd, a coarser mesh of k-points may change the gradient by up to a quarter, or by 0.04 × 10²¹ V/m² where it is small.", "Where the asymmetry is near 1, Vzz's sign and axis say little."]}, "run_times": {"this_property": ["Our DFT code, r²SCAN single point with electric field gradients, 2 runs (13 atoms): 22 s (480 k-points) and 37 s (1,120 k-points) on 16 vCPUs (AMD EPYC)."]}}